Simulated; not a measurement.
{"formula": "Bi2In4S9", "space_group": "P-3c1", "property": "point defect", "of": {"defect": "S vacancy", "site": ["S", "12g", 0.0343, 0.3829, 0.919]}, "method": {"name": "DD-RSH-CAM supercell at one k-point, with the atoms held where r²SCAN left them after a search in PBEsol, and corrected for its size", "program": "VASP 6.6.1, with our DFT code for the band gap and the permittivities, and pydefect 0.10.1 for the correction", "known_error": "Seven anion vacancies' levels were 0.2 eV from measured ones on average."}, "notes": ["VASP then ran DD-RSH-CAM on six of the defect's structures and on the perfect cell, with the atoms held. Those are the states that were stable in r²SCAN or might become so, and the hybrid hasn't tested any other charge. The valence-band top is the perfect cell's highest level, moved by r²SCAN's step from its k-point to the true top, and the gap of 2.0 eV is DD-RSH-CAM's by our DFT code. These values leave out spin–orbit coupling, which narrows the ground state's gap by 0.22 eV. DD-RSH-CAM's share of exact exchange falls from 100% at short range to 11% at long range, which is the inverse of the crystal's electronic permittivity, and is half way between at 0.4 Å.", "Only the nearest neighbours are listed, so longer bonds may be left out.", "The remaining notes are on the crystal's structure and ground state.", "Without spin–orbit coupling, the gap in r²SCAN of a compound of Pb, Bi or Po can be far wider than the real one, as it is in PbTe and Bi₂Te₃.", "With spin–orbit coupling a gap in r²SCAN is usually too narrow, so it needn't be nearer the real one than the gap without."], "caution": "The crystal's structure or ground state is in some doubt; see the notes after the results.", "values": {"host_band_gap_eV": 2.04, "stable_charges": [2, 0, -2], "transition_levels": [{"charges": "+2/0", "above_valence_band_eV": 1.46, "below_conduction_band_eV": 0.58}, {"charges": "0/-2", "above_valence_band_eV": 1.66, "below_conduction_band_eV": 0.38}]}, "structure": {"cell": {"a": 6.765, "c": 18.208}, "sites": [["Bi", "4c", 0, 0, 0.146], ["In", "4d", "1/3", "2/3", 0.0199], ["In", "4d", "1/3", "2/3", 0.3154], ["S", "6f", 0.32, 0, 0.25], ["S", "12g", 0.0343, 0.3829, 0.919]], "relaxed_in": "r²SCAN", "starting_structure": "a calculated one from the Alexandria database"}, "ground_state": {"method": "r²SCAN", "program": "our DFT code", "energy_above_hull_meV_per_atom": 54, "magnetic_order": "none"}, "notes_on_the_results": {"notes": ["Charges from +2 to −2 were calculated, in a supercell of 90 atoms whose images lie 11.7 Å apart. There, at one mean-value k-point, away from Γ, VASP relaxed 17 defect structures with PBEsol, and then, with r²SCAN, the best at each charge that the defect held. A relaxation stops, often at its first step in the second functional, once it is predicted to gain under 4 meV more in the first or 8 meV in the second, and that gain is counted. One that runs out of steps may have up to 50 meV left. The size correction (after Kumagai and Oba) uses a static permittivity of 25 to 29 by axis. Of two sites it is on the one that is lowest at a charge of +2, by 0.42 eV in PBEsol. Its other charges were started only there, and on another site its levels may differ.", "As the Fermi level rises through the gap, the defect's charge goes from +2 to 0, then −2. (+2/0) lies 1.46 eV above the valence-band top and 0.58 eV below the conduction-band bottom. It takes more than one electron at once (negative U), and there the charge +1 lies 0.33 eV higher. (0/−2) lies 1.66 eV above the valence-band top and 0.38 eV below the conduction-band bottom. It takes more than one electron at once (negative U), and there the charge −1 lies 0.33 eV higher.", "Counting from the valence-band top, the study from r²SCAN's energies, in HSE06's gap of 2.0 eV, has (+2/0) at 1.27 eV; (0/−2) at 1.58 eV. That puts (+2/0) 0.68 eV and (0/−2) 0.37 eV below HSE06's conduction-band bottom.", "At a charge of +2, its 3 nearest In (at first 2.59 to 2.73 Å away) move by 0.2 to 0.4 Å outwards, and its nearest Bi (at first 2.75 Å away) moves about 0.1 Å outwards. At a charge of 0, its 3 nearest In (at first 2.59 to 2.73 Å away) move by up to 0.3 Å outwards and 0.9 Å inwards, and its nearest Bi (at first 2.75 Å away) moves about 0.2 Å inwards. At a charge of −2, one Bi atom nearby moves 1.6 Å towards the site, and then has 1 S at 2.66 Å and 2 In at 2.94 to 2.97 Å.", "The remaining notes are on the crystal's structure and ground state.", "Another structure of this formula, a measured one (COD 2107395) in space group P2_1/m, lies 48 meV per atom below the crystal.", "The ground state's band edges weren't searched for again with spin–orbit coupling, so its gap with that may be too wide."]}, "run_times": {"this_property": ["Our DFT code, r²SCAN DFPT permittivity and Born charges with their ground state (30 atoms, 36 k-points, further k-points of its own for the field's response): 38 s on 16 vCPUs (AMD EPYC).", "Our DFT code, RPA@r²SCAN dielectric matrix at one q-point with its ground state (30 atoms, 4 k-points, 3,010 empty bands, 100 eV screening cutoff): 6.1 min on 16 vCPUs (Intel Xeon).", "Our DFT code, DD-RSH-CAM single point (30 atoms, 36 k-points): 5.9 min on 32 vCPUs (Intel Xeon).", "Our DFT code, DD-RSH-CAM's screened stand-in single point with band energies (30 atoms, 36 k-points, bands at 2 k-points): 7.2 min on 32 vCPUs (Intel Xeon).", "Our DFT code, r²SCAN single point (30 atoms, 36 k-points): 20 s on 4 vCPUs (AMD EPYC).", "Our DFT code, HSE06 single point with band energies (30 atoms, 36 k-points, bands at 2 k-points): 3.6 min on 32 vCPUs (AMD EPYC).", "Our DFT code, r²SCAN single point with band energies (30 atoms, 36 k-points, bands at 4 k-points): 18 s on 16 vCPUs (AMD EPYC).", "Our DFT code, r²SCAN DFPT Γ-point phonons, permittivity and Born charges with their ground state (30 atoms, 36 k-points, further k-points of its own for the field's response): 2.3 min on 16 vCPUs (AMD EPYC).", "pydefect, finite-size charge corrections, 26 runs: 2 to 7 s each on 4 vCPUs, summing to 67 s.", "Its runs, timed or not, include those on the perfect crystal, and the semilocal search for the defect's structures."]}}